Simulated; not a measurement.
{"formula": "Ba4PtI3", "space_group": "P2/c", "property": "relaxed structure and formation energy", "method": {"name": "r²SCAN+rVV10", "program": "our DFT code"}, "notes": ["A learned potential took the relaxation's first steps, and DFT finished it. No distortion of lower symmetry was looked for, except any that an order of spins or orbitals brings, so the crystal may be unstable against one.", "The values with spin–orbit coupling rest on a further run, with no atom moved and the spins started along c. All the others leave it out. In our tests on six compounds, our DFT code and VASP differed by 0.01 eV per atom on average in the coupling's effect on the formation energy.", "The hull is built from a list of measured and predicted phases of these elements, in the same method. Most of those were relaxed by a learned potential and then loosely by DFT, which in a few left the potential's cell as it was.", "In our tests the cohesive energies of 22 transition metals missed by 0.4 eV per atom on average, and a compound carries its elements' errors in proportion.", "A label such as Ba1 counts that element's sites, in the structure's order.", "The formation energy is relative to bcc Ba, fcc Pt and solid I₂.", "Our list of phases has no other structure of this formula, so none was compared.", "Without a U, r²SCAN+rVV10 can turn an insulating oxide or halide with moments into a metal.", "r²SCAN+rVV10 can give a metal moments that are too large, or that the real one lacks, and can choose the wrong order."], "caution": "Some of these results are doubtful; see the notes after them.", "values": {"formation_energy_eV_per_atom": -1.441, "energy_above_hull_meV_per_atom": 3, "cohesive_energy_eV_per_atom": 3.86, "band_gap_eV": 0.0, "states_at_fermi_level_per_eV_per_atom": 0.15, "unenhanced_sommerfeld_coefficient_mJ_per_K2_per_mol_of_atoms": 0.36, "density_g_per_cm3": 5.47, "volume_Å3_per_atom": 42.7, "magnetic_order": "antiferromagnetic", "kind_of_order_is_decided_in_this_method": true, "net_moment_μB_per_formula_unit": 0.0, "formation_energy_with_spin_orbit_eV_per_atom": -1.421, "band_gap_with_spin_orbit_eV": 0.0, "states_at_fermi_level_with_spin_orbit_per_eV_per_atom": 0.16, "dimensions_of_bonding": 3, "is_polar": false, "nearest_neighbours_Å": {"Ba–Pt": 3.05, "Ba–I": 3.48}, "neighbours": {"Ba1": "2 Pt at 3.15 and 3.19 Å (99° apart) and 4 I at 3.57 to 3.98 Å", "Ba2": "1 Pt at 3.05 Å and 5 I at 3.48 to 3.86 Å", "Pt": "6 Ba (2 at 3.05, 2 at 3.15 and 2 at 3.19 Å) [octahedron, angles 81 to 94°]", "I1": "6 Ba (2 at 3.50, 2 at 3.54 and 2 at 3.61 Å)", "I2": "6 Ba (2 at 3.48, 2 at 3.57 and 2 at 3.85 Å)", "I3": "6 Ba (2 at 3.52, 2 at 3.86 and 2 at 3.98 Å)"}, "lowest_mixture_of_other_formulas": [{"formula": "BaI2", "space_group": "Pnma", "share_of_atoms": 0.5, "formation_energy_eV_per_atom": -2.096, "structure_is_from": "the Materials Project"}, {"formula": "Ba3Pt", "space_group": "R-3", "share_of_atoms": 0.333, "formation_energy_eV_per_atom": -0.534, "structure_is_from": "our own calculations"}, {"formula": "Ba2PtI", "space_group": "R-3m", "share_of_atoms": 0.167, "formation_energy_eV_per_atom": -1.31, "structure_is_from": "OQMD"}], "energy_above_that_mixture_meV_per_atom": 3}, "structure": {"cell": {"a": 8.879, "b": 9.951, "c": 8.19, "beta": 109.25}, "sites": [["Ba", "4g", 0.201, 0.1031, 0.4987], ["Ba", "4g", 0.2245, 0.338, 0.9698], ["Pt", "2e", 0, 0.8734, 0.25], ["I", "2e", 0, 0.3886, 0.25], ["I", "2f", 0.5, 0.1231, 0.25], ["I", "2f", 0.5, 0.61, 0.25]], "relaxed_in": "r²SCAN+rVV10", "before_relaxation": {"source": "a calculated one from the Alexandria database", "space_group": "P2/c", "cell": {"a": 9.141, "b": 10.202, "c": 8.221, "beta": 108.85}, "sites": [["Ba", "4g", 0.198, 0.1041, 0.4966], ["Ba", "4g", 0.2231, 0.3314, 0.9694], ["Pt", "2e", 0, 0.8782, 0.25], ["I", "2e", 0, 0.3978, 0.25], ["I", "2f", 0.5, 0.1213, 0.25], ["I", "2f", 0.5, 0.61, 0.25]]}}, "notes_on_the_results": {"notes": ["The states at the Fermi level are averaged over about 0.1 eV. Its bands overlap so little that this average may be what gives it most of them, so they and the Sommerfeld coefficient are only rough.", "Through its 4 I, Ba1 shares edges with 5 Ba, and corners with 10 Ba (Ba–I–Ba 73 to 175°). Through its 5 I, Ba2 shares edges with 8 Ba, and corners with 9 Ba (Ba–I–Ba 73 to 175°). That count leaves out Pt.", "The relaxed crystal is itself among the listed phases, one from Alexandria.", "It has no gap, as the valence and conduction bands overlap, by at least 0.04 eV.", "With spin–orbit coupling it has no gap, as the valence and conduction bands touch. Without it there is none, as they overlap by at least 0.04 eV."], "on_the_method": {"known_error": "On compounds with a large volume per atom in our tests, it missed measured formation enthalpies by 0.06 eV per atom and volumes by 1.7% on average. Its competing phases and elements may have used any of our builds. Put on one zero, their energies agreed within 0.13 meV per atom in nine of ten, but about one magnetic run in fifty ended in another state."}}, "run_times": {"relaxation_and_ground_state": ["The learned potential PET-MAD, first guess at the structure, which DFT may not use (16 atoms): 15 s on 4 vCPUs (AMD EPYC).", "Our DFT code, r²SCAN+rVV10 single point, 11 runs: from 13 s (16 atoms, 48 k-points, light settings) to 51 s (32 atoms, 30 k-points, spin-polarised, light settings) on 16 vCPUs (Intel Xeon), summing to 5.8 min.", "Our DFT code, r²SCAN+rVV10 relaxation, 4 runs (16 atoms, spin-polarised): from 1.9 min (60 k-points, 7 steps) to 3.5 min (60 k-points, 6 steps) on 16 vCPUs (Intel Xeon), summing to 9.8 min.", "Our DFT code, r²SCAN+rVV10 single point with band energies, 2 runs (16 atoms, 144 k-points, spin-polarised): 2.1 min (bands at 10 k-points) and 4.4 min (bands at 126 k-points) on 16 vCPUs (Intel Xeon).", "Our DFT code, r²SCAN+rVV10 single point with density of states (16 atoms, 36 k-points, 288-point k-mesh for the density of states, spin-polarised): 1.7 min on 16 vCPUs (Intel Xeon).", "Our DFT code, r²SCAN+rVV10+SOC single point with density of states (16 atoms, 36 k-points, 288-point k-mesh for the density of states): 5.3 min on 16 vCPUs (Intel Xeon).", "Our DFT code, r²SCAN+rVV10+SOC single point with band energies (16 atoms, 36 k-points, bands at 13 k-points): 2.2 min on 16 vCPUs (Intel Xeon).", "Together these used 8.4 vCPU-hours."]}}